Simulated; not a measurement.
{"material": "amorphous SiO₂/largely crystalline HfO₂ with an oxide layer of 50% Ca and 50% Na", "family": "dipole layers between amorphous silica and largely crystalline hafnia", "design": {"dopant": "Na", "codopant": "Ca", "share": 50}, "added_cations_1e14_per_cm2": {"Ca": 3.63, "Na": 3.63}, "method": "Learned potentials made this structure. NEP89 quenched the two films, and PET-MAD relaxed them, and then, with every mass set to 25 u, melted the middle of the stack at 5000 K, held it at 3200 K for 4.5 ps, cooled it to 1400 K in 9 ps and then to 100 K, and relaxed it. r²SCAN at 500 eV (PAW, Γ point, dipole correction) then relaxed it for up to 12 steps, towards 0.12 eV/Å. Atoms tagged 0 stayed where the potentials put them, and those tagged 2 moved as one body. The undoped stacks' and crystalline oxides' values were calculated beforehand in the DFT code, with the same PAW files. A threshold shift is the vacuum step of a blank, which is the same stack with a layer of HfO₂, less this stack's.", "check_against_measurements": "This method missed its check: for six elements, differences between mean shifts were 0.32 V off, where 0.25 was allowed and predicting no change gives 0.44. That supports a large change's direction, and not its size. The other quantities are unchecked. No measured shift was compared for Ca. No measured shift was compared for Na.", "limits": "There is no silicon channel, gate metal or fixed charge, and the layer was put at the interface by hand. The potentials have no explicit long-range electrostatics. PET-MAD's energies favour large dipoles more than r²SCAN's do, so it probably exaggerates differences between layers. The slab's free faces can set its gap. The melt's height is fixed by an assumed volume for each oxide, which the added thickness mostly repeats.", "note": "This is one small glass. Its step scatters from glass to glass by 0.6 to 1.2 V, depending on the layer, so only the mean of many is a prediction. A state's shares are as the DFT code divides it among the atoms, and another division would give other shares.", "zero_of_the_shifts": "The blank only adds HfO₂ to HfO₂, which should shift nothing, yet its vacuum step lies 0.26 ± 0.05 V from that of the stack with no layer, for an unknown cause. So the zero of these shifts is unsure by about that much, and those from the blank were mostly more negative than the measured ones.", "threshold_shift_of_all_cells_V": {"mean": -1.185, "standard_error": 0.087, "cells": 128, "mean_from_the_stack_with_no_layer": -0.92}, "r2SCAN": {"vacuum_step_hafnia_less_silica_eV": 0.272, "slab_gap_eV": 3.675, "highest_filled_state_shares": {"O": 0.93, "Si": 0.0, "Hf": 0.04, "Ca": 0.02, "Na": 0.0}, "lowest_empty_state_shares": {"O": 0.67, "Si": 0.28, "Hf": 0.0, "Ca": 0.01, "Na": 0.03}, "threshold_shift_V": -1.686, "largest_force_left_eV_per_angstrom": 0.064, "dopants": {"Ca": {"effective_coordination_number": 4.5, "oxygen_bond_angstrom": 2.301, "share_of_its_oxygens_on_Si": 0.58, "share_of_its_oxygens_on_Hf": 0.53}, "Na": {"effective_coordination_number": 4.73, "oxygen_bond_angstrom": 2.416, "share_of_its_oxygens_on_Si": 0.6, "share_of_its_oxygens_on_Hf": 0.5}}, "Si_O_Si_bridges": 43, "oxygens_on_one_Si": 10, "O_O_bonds": 0}, "structure_from_the_learned_potentials": {"cell_angstrom": [10.5, 10.5, 28.0], "elements": "O O O O O Si Si O Si Si Si O Si Si O O O Si O Si Si O O Si Si Si O O O O O Si O O O O O O O O Si O O O Si O O O O O O O O Si O O O Si Si O Si Si Si O Si O Si O O O O O Hf O O O Hf O Hf O O O O O O O Hf O O O Hf Hf O O O O Hf O O O O O O Hf Hf O Hf O Hf O O Hf O O Hf Hf O O Hf O Hf O Hf O Hf O Hf O O Hf O Hf O O Hf O O O O O O O Hf Hf O Ca Na O O O Ca Ca O Na Na Ca Na O", "tags": "10101100000011110010110100110001001100111010000101011100101101001011011021122222121211221221222121211111111222211122211221121112221212122121121111111111111111", "positions_angstrom": [[9.141, 7.787, 10.143], [6.463, 9.793, 5.164], [7.25, 3.422, 11.275], [7.145, 3.904, 5.545], [5.707, 5.265, 12.525], [9.492, 0.706, 8.968], [5.062, 9.721, 6.002], [4.737, 3.018, 6.088], [2.286, 0.317, 6.082], [1.471, 7.931, 7.351], [6.609, 5.971, 8.438], [3.157, 4.156, 7.818], [10.078, 2.626, 13.835], [8.764, 3.91, 11.606], [1.146, 8.103, 8.888], [0.547, 5.695, 12.247], [5.326, 6.929, 8.063], [5.747, 4.28, 6.28], [8.609, 5.089, 12.715], [3.699, 2.698, 7.278], [0.063, 8.449, 10.059], [4.914, 3.503, 10.551], [3.79, 0.089, 5.446], [1.8, 6.534, 11.594], [8.681, 3.822, 6.113], [6.807, 9.943, 8.432], [10.254, 10.098, 9.847], [4.781, 8.653, 11.708], [4.597, 8.189, 5.893], [6.177, 4.528, 7.831], [0.676, 4.201, 8.457], [4.004, 2.256, 10.045], [8.748, 3.639, 7.733], [8.982, 10.395, 5.225], [0.736, 1.604, 14.134], [6.56, 5.689, 10.046], [1.889, 9.407, 6.794], [8.011, 6.479, 7.717], [9.816, 2.151, 9.603], [7.829, 0.694, 8.858], [2.152, 4.32, 9.176], [4.516, 2.015, 8.497], [3.57, 0.612, 13.932], [9.978, 0.842, 7.441], [9.97, 1.032, 5.826], [5.452, 10.163, 7.542], [8.366, 7.775, 5.402], [2.503, 2.898, 9.992], [2.732, 6.909, 7.099], [1.076, 8.038, 11.304], [0.962, 0.732, 5.218], [7.236, 7.73, 13.374], [4.237, 0.803, 10.726], [10.028, 5.497, 13.46], [9.45, 2.54, 5.466], [2.49, 1.681, 6.956], [2.966, 6.658, 12.618], [7.912, 9.303, 5.743], [5.251, 10.084, 11.284], [6.3, 9.615, 9.963], [9.066, 6.73, 6.457], [6.005, 4.518, 11.203], [4.341, 6.862, 6.753], [4.889, 5.607, 5.848], [5.134, 0.43, 14.098], [9.337, 5.275, 5.775], [9.791, 3.637, 8.983], [5.92, 0.304, 12.613], [0.046, 7.358, 6.787], [2.18, 5.602, 10.173], [9.276, 4.542, 10.2], [7.828, 9.237, 7.377], [9.621, 9.408, 21.296], [1.724, 6.023, 18.302], [4.165, 5.851, 19.135], [0.233, 0.658, 21.016], [6.952, 7.658, 22.387], [5.801, 2.408, 22.826], [4.361, 2.406, 21.306], [2.993, 9.4, 22.768], [9.062, 9.468, 19.121], [0.548, 5.908, 22.832], [9.72, 6.634, 14.537], [5.801, 5.911, 22.826], [4.01, 0.809, 17.093], [6.895, 5.961, 18.632], [6.953, 4.159, 22.392], [2.991, 5.903, 22.78], [1.729, 9.237, 18.538], [0.234, 4.156, 21.019], [9.618, 2.408, 21.298], [2.85, 7.608, 18.714], [2.956, 0.656, 20.821], [5.481, 4.156, 21.01], [2.992, 2.398, 22.785], [6.33, 6.457, 15.625], [9.619, 5.908, 21.295], [1.544, 3.738, 16.883], [0.549, 2.405, 22.836], [9.242, 7.463, 16.935], [5.499, 9.641, 15.096], [4.142, 4.109, 17.094], [6.585, 0.601, 17.304], [5.437, 5.789, 17.292], [7.979, 7.66, 15.132], [1.344, 0.884, 17.032], [0.18, 2.434, 17.6], [5.482, 7.654, 21.0], [4.364, 5.904, 21.305], [2.958, 7.644, 20.82], [8.24, 2.412, 22.764], [8.286, 7.56, 18.644], [4.128, 2.451, 19.145], [4.25, 9.478, 19.073], [1.701, 7.653, 22.405], [1.699, 4.153, 22.412], [8.209, 4.158, 20.807], [8.636, 2.294, 14.517], [5.144, 9.417, 17.141], [8.208, 0.662, 20.807], [6.95, 0.659, 22.389], [9.356, 5.846, 19.201], [2.62, 0.59, 18.631], [8.24, 9.409, 22.756], [2.707, 4.189, 18.584], [9.374, 2.347, 19.224], [8.08, 0.774, 18.755], [2.956, 4.146, 20.828], [0.55, 9.406, 22.833], [4.366, 9.404, 21.298], [9.105, 1.065, 17.03], [1.701, 0.654, 22.407], [9.34, 3.959, 17.183], [0.237, 7.659, 21.011], [8.036, 4.209, 18.638], [5.801, 9.408, 22.819], [8.241, 5.912, 22.759], [1.588, 2.426, 19.082], [8.211, 7.656, 20.804], [6.849, 2.449, 19.012], [6.767, 8.462, 17.625], [5.479, 0.658, 21.004], [7.759, 0.819, 15.507], [5.396, 2.414, 17.594], [8.497, 9.599, 15.117], [7.283, 7.648, 11.264], [6.809, 2.663, 9.031], [4.104, 7.607, 17.069], [6.602, 3.997, 17.03], [10.494, 4.175, 14.318], [2.541, 1.953, 15.406], [4.922, 7.211, 13.477], [9.724, 2.782, 12.223], [10.435, 9.534, 17.012], [6.832, 4.101, 14.484], [0.135, 5.658, 16.662], [1.805, 10.328, 12.902], [5.901, 1.676, 14.893]]}, "structure_after_r2SCAN": {"cell_angstrom": [10.5, 10.5, 28.0], "elements": "O O O O O Si Si O Si Si Si O Si Si O O O Si O Si Si O O Si Si Si O O O O O Si O O O O O O O O Si O O O Si O O O O O O O O Si O O O Si Si O Si Si Si O Si O Si O O O O O Hf O O O Hf O Hf O O O O O O O Hf O O O Hf Hf O O O O Hf O O O O O O Hf Hf O Hf O Hf O O Hf O O Hf Hf O O Hf O Hf O Hf O Hf O Hf O O Hf O Hf O O Hf O O O O O O O Hf Hf O Ca Na O O O Ca Ca O Na Na Ca Na O", "tags": "10101100000011110010110100110001001100111010000101011100101101001011011021122222121211221221222121211111111222211122211221121112221212122121121111111111111111", "positions_angstrom": [[9.211, 7.825, 10.171], [6.463, 9.793, 5.164], [7.264, 3.453, 11.272], [7.145, 3.904, 5.545], [5.694, 5.282, 12.518], [9.497, 0.721, 8.974], [5.062, 9.721, 6.002], [4.737, 3.018, 6.088], [2.286, 0.317, 6.082], [1.471, 7.931, 7.351], [6.609, 5.971, 8.438], [3.157, 4.156, 7.818], [10.228, 2.781, 13.705], [8.768, 3.999, 11.554], [1.164, 8.132, 8.879], [0.492, 5.815, 12.092], [5.326, 6.929, 8.063], [5.747, 4.28, 6.28], [8.595, 5.192, 12.638], [3.699, 2.698, 7.278], [0.126, 8.496, 10.076], [4.93, 3.51, 10.53], [3.79, 0.089, 5.446], [1.837, 6.576, 11.557], [8.681, 3.822, 6.113], [6.807, 9.943, 8.432], [10.301, 10.14, 9.846], [4.655, 8.696, 11.687], [4.597, 8.189, 5.893], [6.177, 4.528, 7.831], [0.676, 4.201, 8.457], [4.008, 2.266, 10.045], [8.748, 3.639, 7.733], [8.982, 10.395, 5.225], [0.937, 1.805, 13.93], [6.561, 5.698, 10.04], [1.889, 9.407, 6.794], [8.011, 6.479, 7.717], [9.798, 2.174, 9.595], [7.832, 0.684, 8.871], [2.157, 4.33, 9.171], [4.516, 2.015, 8.497], [3.721, 0.888, 13.711], [9.978, 0.842, 7.441], [9.97, 1.032, 5.826], [5.452, 10.163, 7.542], [8.366, 7.775, 5.402], [2.506, 2.912, 9.992], [2.732, 6.909, 7.099], [1.194, 8.12, 11.279], [0.962, 0.732, 5.218], [7.199, 7.826, 13.35], [4.23, 0.808, 10.701], [10.024, 5.639, 13.352], [9.45, 2.54, 5.466], [2.49, 1.681, 6.956], [2.959, 6.589, 12.632], [7.912, 9.303, 5.743], [5.242, 10.07, 11.241], [6.287, 9.566, 9.934], [9.066, 6.73, 6.457], [6.003, 4.534, 11.202], [4.341, 6.862, 6.753], [4.889, 5.607, 5.848], [5.232, 0.488, 13.957], [9.337, 5.275, 5.775], [9.786, 3.658, 8.976], [6.035, 0.286, 12.488], [0.046, 7.358, 6.787], [2.213, 5.634, 10.128], [9.222, 4.611, 10.123], [7.828, 9.237, 7.377], [9.714, 9.428, 21.119], [1.832, 6.055, 18.144], [4.264, 5.858, 18.955], [0.327, 0.678, 20.839], [7.046, 7.678, 22.21], [5.894, 2.428, 22.649], [4.455, 2.426, 21.13], [3.086, 9.42, 22.592], [9.117, 9.481, 18.937], [0.642, 5.929, 22.655], [9.705, 6.78, 14.4], [5.895, 5.932, 22.649], [4.141, 0.82, 16.92], [6.988, 5.992, 18.437], [7.047, 4.179, 22.215], [3.085, 5.923, 22.603], [1.867, 9.272, 18.356], [0.328, 4.176, 20.842], [9.712, 2.428, 21.122], [2.963, 7.629, 18.542], [3.049, 0.677, 20.644], [5.575, 4.176, 20.833], [3.086, 2.419, 22.608], [6.36, 6.377, 15.431], [9.713, 5.928, 21.118], [1.644, 3.791, 16.721], [0.643, 2.426, 22.659], [9.39, 7.514, 16.79], [5.372, 9.626, 14.9], [4.237, 4.086, 16.916], [6.722, 0.565, 17.154], [5.514, 5.77, 17.121], [7.954, 7.75, 15.115], [1.486, 0.944, 16.85], [0.303, 2.473, 17.44], [5.576, 7.674, 20.824], [4.458, 5.924, 21.129], [3.052, 7.664, 20.643], [8.334, 2.432, 22.587], [8.378, 7.573, 18.457], [4.224, 2.454, 18.97], [4.402, 9.475, 18.885], [1.795, 7.674, 22.228], [1.793, 4.173, 22.235], [8.302, 4.178, 20.63], [8.819, 2.378, 14.392], [5.246, 9.42, 16.948], [8.302, 0.682, 20.63], [7.043, 0.679, 22.212], [9.446, 5.88, 19.009], [2.744, 0.629, 18.451], [8.334, 9.429, 22.58], [2.81, 4.216, 18.421], [9.482, 2.384, 19.052], [8.207, 0.807, 18.596], [3.05, 4.166, 20.651], [0.644, 9.426, 22.656], [4.459, 9.425, 21.121], [9.266, 1.083, 16.886], [1.795, 0.674, 22.23], [9.443, 3.987, 17.018], [0.33, 7.679, 20.834], [8.138, 4.232, 18.469], [5.895, 9.428, 22.642], [8.334, 5.932, 22.582], [1.69, 2.46, 18.922], [8.305, 7.676, 20.627], [6.955, 2.455, 18.851], [6.936, 8.394, 17.161], [5.573, 0.678, 20.828], [7.942, 0.908, 15.376], [5.516, 2.402, 17.444], [8.538, 9.677, 14.924], [7.356, 7.638, 11.287], [6.823, 2.669, 9.07], [4.216, 7.61, 16.893], [6.708, 3.992, 16.876], [10.557, 4.339, 14.2], [2.7, 2.107, 15.27], [4.915, 7.256, 13.483], [9.822, 2.934, 12.108], [10.585, 9.557, 16.842], [6.91, 4.212, 14.419], [0.24, 5.7, 16.507], [1.938, 10.607, 12.611], [6.08, 1.658, 14.776]]}, "run_times": ["melt and quench of 2 cells with the learned potential PET-MAD, 64 runs (158 atoms): 2,185 to 5,118 s each on 4 vCPUs (AMD EPYC, Intel Xeon).", "r²SCAN relaxation, 128 runs (158 atoms): 114 to 1,376 s each on 16 vCPUs (AMD EPYC, Intel Xeon).", "HSE06 single point, 4 runs (158 atoms): 381 to 628 s each on 16 vCPUs (AMD EPYC)."]}